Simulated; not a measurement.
{"formula": "C13H14Cl2N2Zn", "space_group": "P2_1/m", "property": "surface energy and band edges", "of": {"face": "(1 0 0)", "termination": "2 H, with 2 H (out of C2H2) at 0.65 Å, 2 H (out of N2H2) at 0.74 Å, 2 C (out of C2Cl) at 0.92 Å, 2 C (out of C2H) at 1.55 Å, 3 C (out of 5 C) at 1.74 Å, H (out of 3 H) at 1.96 Å, 2 H (out of 3 H) at 2.26 Å, 2 C (out of 5 C) at 2.39 Å, H (out of C2H) at 2.66 Å, 2 C at 2.80 Å, 2 H at 3.00 Å, Cl (out of C2Cl) at 3.26 Å, 2 N (out of N2H2) at 3.39 Å, 2 C (out of C2H2) at 3.59 Å and Cl at 4.32 Å beneath it as cut"}, "method": {"name": "r²SCAN+rVV10 on a slab", "program": "dft"}, "notes": ["The cut isn't flat, but goes round some atoms.", "The cut breaks no bond between nearest neighbours.", "The slab is bare and stoichiometric. A learned potential (PET-OMat) chose its cut and starting positions, from which r²SCAN+rVV10 relaxed it.", "The remaining notes are on the crystal's structure and ground state.", "The gap in r²SCAN+rVV10 is typically 20 to 30% too narrow, by our tests."], "caution": "Some of these results are doubtful; see the notes after them.", "structure": {"cell": {"a": 5.029, "b": 12.761, "c": 10.31, "beta": 93.26}, "sites": [["N", "4f", 0.2572, 0.1177, 0.2383], ["H", "2e", 0.0278, 0.25, 0.8368], ["H", "2e", 0.8882, 0.25, 0.676], ["H", "4f", 0.032, 0.1454, 0.0681], ["H", "4f", 0.1807, 0.5794, 0.4489], ["H", "4f", 0.2697, 0.0058, 0.9055], ["H", "4f", 0.2883, 0.1546, 0.6037], ["H", "4f", 0.4174, 0.1485, 0.7672], ["H", "4f", 0.4604, 0.079, 0.41], ["Zn", "2e", 0.4751, 0.25, 0.2182], ["C", "2e", 0.0767, 0.25, 0.7347], ["C", "4f", 0.0583, 0.094, 0.1515], ["C", "4f", 0.0694, 0.0555, 0.7251], ["C", "4f", 0.1089, 0.5092, 0.8333], ["C", "4f", 0.1412, 0.5306, 0.3638], ["C", "4f", 0.2341, 0.151, 0.7051], ["C", "4f", 0.2969, 0.056, 0.343], ["Cl", "2e", 0.5574, 0.25, 0.007], ["Cl", "2e", 0.7689, 0.25, 0.3899]], "relaxed_in": "r²SCAN+rVV10", "starting_structure": "a measured one from the Crystallography Open Database", "slab": {"atoms": 192, "thickness_A": 15.1, "surface_cell": {"a": 10.31, "b": 12.76, "gamma": 90.0}}}, "values": {"surface_energy_J_per_m2": null, "ionisation_energy_eV": null, "electron_affinity_eV": null}, "ground_state": {"method": "r²SCAN+rVV10", "program": "dft", "energy_above_hull_meV_per_atom": 150, "magnetic_order": "none"}, "notes_on_the_results": {"notes": ["More than 3.5 Å below the face, neighbouring atoms move 0.5 Å against each other as the slab relaxes, so it may no longer be a piece of this crystal. So its figures are unreliable, and none is given as a value.", "The remaining notes are on the crystal's structure and ground state.", "Its volume ends 7% smaller than in the measured structure from which it began. The calculation leaves out thermal and zero-point expansion."], "on_the_method": {"known_error": "None applies, since it gives no value."}}, "run_times": {"this_property": ["The learned potential PET-OMat, first guess at the structure, which DFT may not use (64 atoms): 17 s on 4 vCPUs (Intel Xeon).", "The learned potential PET-OMat, screening and relaxations of candidate slabs, 5 runs: from 9 s (at most 128 atoms) to 33 min (at most 200 atoms, 8 faces) on 16 vCPUs (AMD EPYC), summing to 60 min.", "r²SCAN+rVV10 relaxation in a fixed cell, 9 runs (cell with vacuum): from 67 s (128 atoms, 8 k-points, 8 steps) to 3.7 min (320 atoms, 4 k-points, 10 steps) on 16 vCPUs (AMD EPYC), summing to 17 min.", "r²SCAN+rVV10 single point, 16 runs: from 10 s (64 atoms, 20 k-points) to 96 s (256 atoms, 4 k-points, cell with vacuum) on 16 vCPUs, summing to 9.5 min.", "r²SCAN+rVV10 single point with band energies, 6 runs: from 7 s (64 atoms, 8 k-points, bands at 1 k-point) to 2.6 min (320 atoms, 4 k-points, bands at 12 k-points, cell with vacuum) on 16 vCPUs (AMD EPYC), summing to 7.5 min.", "HSE06 single point with band energies (64 atoms, 8 k-points, bands at 3 k-points): 29 s on 32 vCPUs (Intel Xeon).", "HSE06 single point, 4 runs (cell with vacuum): from 48 s (128 atoms, 3 k-points) to 2.7 min (192 atoms, 2 k-points) on 16 vCPUs, summing to 6.7 min.", "Together these used 27 vCPU-hours.", "These runs were for 5 cuts of its faces together."]}}